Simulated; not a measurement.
{"formula": "Ti3NiAl3Si2", "space_group": "P-62m", "property": "Bader charges", "method": {"name": "r²SCAN, with Bader's analysis of the density", "program": "our DFT code", "known_error": "In our tests on over 100 crystals, our DFT code's and VASP's mean charges of an element differed by 0.01 e in the median, and by about 0.3 e at most, in perchlorates, where our DFT code's match a calculation with all the electrons."}, "notes": ["A Bader charge is not an oxidation state: in a salt it's usually smaller, and in an alloy it also counts how the atoms share the space.", "Our own script averages the atoms' charges, and gives any maximum of the density on a bond between two like atoms of a non-metal or metalloid to those atoms.", "Electrons between the atoms, as in an electride, count as an atom's unless the density has a maximum there."], "caution": "The crystal's structure or ground state is in some doubt; see the notes after the results.", "structure": {"cell": {"a": 6.476, "c": 3.6}, "sites": [["Ti", "3f", 0.4048, 0, 0], ["Ni", "1a", 0, 0, 0], ["Al", "3g", 0.7549, 0, 0.5], ["Si", "2d", "1/3", "2/3", 0.5]], "relaxed_in": "r²SCAN", "starting_structure": "a calculated one from the Alexandria database"}, "values": {"mean_charges_e": {"Ti": 1.27, "Ni": -3.39, "Al": 1.56, "Si": -2.56}, "mean_basin_volumes_Å3": {"Ti": 10.9, "Ni": 24.6, "Al": 7.8, "Si": 25.1}}, "ground_state": {"method": "r²SCAN", "program": "our DFT code", "energy_above_hull_meV_per_atom": 82, "magnetic_order": "ferromagnetic", "kind_of_order_is_decided_in_this_method": false}, "notes_on_the_results": {"notes": ["The remaining notes are on the crystal's structure and ground state.", "The magnetic order is undecided, since the lowest states are too close to rank with confidence. DFT often gives a metal weak moments that the real one lacks, so this one's may not be real."]}, "run_times": {"this_property": ["Our DFT code, r²SCAN single point with Bader charges (9 atoms, 896 k-points, spin-polarised): 2.5 min on 4 vCPUs (Intel Xeon)."]}}